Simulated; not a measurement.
{"formula": "InCl", "space_group": "Cmcm", "property": "large polarons", "method": {"name": "r²SCAN+rVV10, by Fröhlich's model and Feynman's solution of it, from the band masses, the Born charges and the vibrations at Γ, with the response to a field in r²SCAN", "program": "dft", "known_error": "In our tests on six simple semiconductors and halides, the electrons' coupling lay within 20% of the value that follows from measurements in five (listed by Devreese, arXiv:cond-mat/0004497) and was half of it in CuCl (whose measured phonon we took from memory), and holes, edges of d or f bands and compounds of Pb, Bi or Po weren't tested."}, "notes": ["Spin–orbit coupling is left out. Where an edge is made of the levels of In, other than s levels, it can change that carrier's mass severalfold, and the other values change with the mass.", "Masses are in electron masses, at the polar phonons' energy from each band edge, and α is the Fröhlich coupling. The model leaves out short-range forces, which can trap a carrier whatever its α.", "Here k is in the reciprocal vectors of the cell that is given.", "The remaining notes are on the crystal's structure and ground state.", "The gap of a halide in r²SCAN+rVV10 is typically 25 to 35% too narrow, by our tests."], "caution": "Some of these results are doubtful; see the notes after them.", "values": {"electron_frohlich_coupling": 2.24, "electron_polaron_binding_meV": 47, "electron_polaron_mass_m_e": 0.6, "hole_frohlich_coupling": 2.17, "hole_polaron_binding_meV": 46, "hole_polaron_mass_m_e": 0.55, "mean_longitudinal_polar_phonon_meV": 21}, "structure": {"cell": {"a": 4.187, "b": 12.122, "c": 4.434}, "sites": [["In", "4c", 0, 0.1075, 0.25], ["Cl", "4c", 0, 0.3395, 0.25]], "relaxed_in": "r²SCAN+rVV10", "starting_structure": "a calculated one from the Materials Project"}, "ground_state": {"method": "r²SCAN+rVV10", "program": "dft", "energy_above_hull_meV_per_atom": 7, "magnetic_order": "none"}, "notes_on_the_results": {"notes": ["ε∞ is 6.38 and ε₀ is too large to be sure of, and 1/ε∞ − 1/ε₀, as a mean over directions, is 0.139. The longitudinal polar modes that screen most lie between 21 and 25 meV.", "Electrons, at a point near k = (0.43, 0, 0): the conductivity mass is 0.38, and α uses ⟨√m⟩² = 0.39. Summed over the polar modes, α is 2.24, and with a mean phonon of 21 meV the length √(ħ/2mω) is 21.9 Å. The polaron is bound by 47.5 meV, and its mass is 0.60. Another valley at a point near k = (0, 1, 0.33), 0.05 eV further from the gap, is left out.", "Holes, at a point near k = (0.52, 0.02, 0): the conductivity mass is 0.33, and α uses ⟨√m⟩² = 0.37. Summed over the polar modes, α is 2.17, and with a mean phonon of 21 meV the length √(ħ/2mω) is 22.1 Å. The polaron is bound by 46.5 meV, and its mass is 0.55. With the band's anisotropy, the coupling is taken to add to the polaron's mass as α = 2.56 would in a round band. By direction and band, the masses run from about 0.20 to 1.2 or more, so one mass stands for them only roughly.", "With so narrow a calculated gap, ε∞ and a light band's mass can be far off, and the polarons' values with them."]}, "run_times": {"this_property": ["r²SCAN+rVV10 finite-difference Γ-point phonons with their ground state, 2 runs (4 atoms): 7 s (200 k-points) and 43 s (768 k-points) on 16 vCPUs.", "r²SCAN DFPT permittivity and Born charges with their ground state (4 atoms, 200 k-points, further k-points of its own for the field's response): 27 s on 4 vCPUs (AMD EPYC).", "r²SCAN+rVV10 single point with band energies, 6 runs (4 atoms, 100 k-points): from 2 s (bands at 1 k-point) to 6 s (bands at 197 k-points) on 4 vCPUs (AMD EPYC), summing to 21 s.", "Together these used 17 vCPU-minutes."]}}